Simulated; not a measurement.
{"material": "amorphous Ge₄₅Te₅₅", "family": "selector and phase-change alloys", "design": {"base": "Ge", "second": "Te", "second_percent": 55, "third": null, "third_percent": 0, "fourth": null, "fourth_percent": 0}, "nominal_atomic_percent": {"Ge": 45.0, "Te": 55.0}, "method": "One cell of this glass, which learned potentials quenched from the melt and DFT then relaxed. One cell's values scatter about the glass's. The melts were cooled under a load, which was chosen to bring six trial glasses near their measured densities. So fast a quench leaves more disorder than a real glass has, and the composition may really crystallise or unmix. VASP then calculated the cells in r²SCAN+rVV10 at one k-point, without spin. A cell counts as relaxed if no force is over 0.15 eV/Å. A learned potential proposes how the ions follow a strain or a field, and directions in which it slides are pinned. That can leave one cell's modulus a fifth too high. The moduli are Voigt's averages, an upper bound. Neighbours are counted within 0.4 Å of the sum of their covalent radii but not across four-membered rings, and their means are over the atoms. The mean bond length averages each kind of bond's median. The formation energy is from the elements' crystals and molecules, whose runs had their own cutoff and k-meshes, with no correction. The electrons' responses are plain r²SCAN's. The spectrum is of independent electrons on a finer mesh, with the empty bands raised by HSE06's shift. Tauc's line is fitted where α is 100,000 to 400,000 per cm. The index is at 1550 nm, from that spectrum alone. The index leaves out the defects' absorption, below the Tauc gap or under 0.25 eV in r²SCAN. A nearly gapless cell's index can be a fifth from the others'.", "check_against_measurements": {"summary": "Against measurements on chalcogenide films and glasses, this method's mean error, and its root-mean-square error in a change, were: density 3% low and 4% (32 cases, and 1 with no value); Young's modulus 14% low and 20% (32 cases); index 7% high and 11% (18 cases); dielectric constant κ 4% high and 24% (8 cases, and 2 with no value); Tauc gap 22% low and 29% (27 cases). Over amorphous materials of all sorts, they were 1% high and 2% for 50 bond lengths, and 1% high and 13% for 53 coordination numbers. Between like materials the Tauc gap did no better than predicting no change. There were too few cases to judge dielectric constant κ. No formation energy or thermal conductivity was compared.", "properties": {"density": {"bar": "met", "least_change_taken_as_resolved": "10%"}, "Young's modulus": {"bar": "missed, with an error in a change of 20%, against a bar of 13% and 44% for predicting no change", "least_change_taken_as_resolved": "22%"}, "refractive index": {"bar": "missed, with an error in a change of 11%, against a bar of 3.5% and 22% for predicting no change", "least_change_taken_as_resolved": "13%"}, "mean bond length": {"bar": "missed, with an error in a change of 2.7% among films, against a bar of 2% and 22% for predicting no change", "least_change_taken_as_resolved": "4%"}, "mean coordination number": {"bar": "missed, with an error in a change of 13% (15% among films), against a bar of 10% and 69% for predicting no change", "least_change_taken_as_resolved": "17%"}}, "failed": {"Tauc gap, between like materials": "an error in a change of 29%, against a bar of 9% and 24% for predicting no change"}}, "atoms_in_the_cell": {"Ge": 45, "Te": 55}, "density_g_per_cm3": 5.584, "youngs_modulus_gpa": 29.507, "mean_coordination": 2.88, "mean_bond_length_angstrom": 2.728, "formation_energy_ev_per_atom": 0.06, "refractive_index": 4.625, "bulk_modulus_gpa": 21.137, "shear_modulus_gpa": 11.641, "hse06_gap_between_levels_at_gamma_ev": 0.262, "failures": ["It gave no response to a field. Its gap in r²SCAN is under 0.25 eV, which is too narrow for a finite field."], "structure_from_the_learned_potential": {"cubic_cell_side_angstrom": 14.404, "positions_angstrom": {"Ge": [[10.601, 12.504, 4.121], [7.213, 6.844, 12.516], [9.247, 11.201, 0.246], [11.403, 13.344, 9.3], [5.18, 0.661, 6.384], [5.524, 8.301, 11.189], [12.102, 3.991, 5.403], [13.889, 1.974, 11.108], [12.925, 9.682, 8.445], [7.354, 9.579, 3.739], [7.618, 3.253, 6.358], [0.513, 4.4, 5.196], [3.54, 1.722, 4.672], [7.603, 1.615, 9.76], [9.293, 4.961, 9.334], [5.317, 7.113, 1.504], [1.368, 8.259, 1.24], [3.124, 0.854, 9.528], [3.476, 0.994, 13.588], [11.288, 4.826, 1.265], [1.574, 7.901, 4.911], [0.955, 2.954, 1.214], [9.205, 10.615, 10.312], [0.904, 5.444, 12.597], [0.962, 4.631, 8.987], [8.507, 2.204, 1.709], [11.051, 0.933, 13.821], [4.297, 5.441, 5.68], [8.546, 3.584, 12.973], [11.35, 6.764, 12.399], [1.629, 12.169, 6.78], [11.233, 8.043, 5.307], [9.354, 7.159, 1.685], [6.041, 11.113, 2.145], [1.959, 9.037, 11.972], [2.548, 8.587, 8.071], [2.433, 11.178, 4.4], [3.805, 14.296, 2.891], [6.886, 0.793, 3.094], [9.447, 6.348, 5.851], [12.634, 13.673, 7.146], [1.5, 13.942, 13.365], [2.44, 11.925, 0.288], [5.701, 11.896, 10.935], [9.542, 11.461, 6.414]], "Te": [[7.748, 0.469, 5.638], [0.66, 0.23, 7.228], [12.207, 11.259, 10.579], [9.411, 4.142, 4.426], [3.429, 3.264, 0.509], [2.502, 3.614, 6.908], [12.565, 12.264, 2.182], [0.426, 10.211, 13.98], [5.506, 2.545, 8.248], [0.562, 2.17, 3.66], [4.987, 12.45, 4.317], [13.669, 6.88, 11.036], [10.301, 9.231, 7.685], [3.782, 9.303, 2.165], [5.418, 3.502, 4.051], [8.101, 12.203, 12.358], [2.394, 5.777, 3.648], [5.076, 13.921, 0.615], [9.314, 7.709, 11.019], [6.748, 7.03, 3.821], [14.091, 5.198, 0.61], [3.819, 8.962, 5.815], [9.948, 9.467, 3.248], [11.344, 0.475, 5.274], [9.575, 2.523, 8.125], [7.018, 4.067, 10.952], [0.064, 9.436, 3.533], [13.242, 11.316, 6.232], [4.247, 13.173, 7.985], [1.695, 10.787, 9.136], [11.204, 0.877, 10.982], [0.887, 13.973, 10.803], [2.907, 6.912, 13.443], [4.952, 0.625, 11.516], [8.292, 1.049, 13.681], [11.554, 12.649, 14.066], [8.486, 12.962, 2.376], [7.47, 6.069, 7.548], [11.552, 5.728, 7.446], [6.577, 9.757, 9.326], [11.563, 8.081, 0.188], [11.082, 4.126, 12.463], [3.686, 6.973, 9.771], [2.079, 3.504, 11.244], [11.141, 2.11, 2.048], [13.488, 2.797, 8.54], [7.118, 10.5, 6.144], [12.505, 5.929, 3.501], [7.641, 4.557, 0.784], [1.437, 13.169, 2.528], [7.367, 8.545, 0.259], [14.056, 1.141, 14.265], [8.903, 12.956, 8.607], [0.443, 7.255, 7.155], [4.404, 10.173, 12.727]]}}, "structure_relaxed_by_dft": {"cubic_cell_side_angstrom": 14.516, "positions_angstrom": {"Ge": [[10.864, 12.54, 3.995], [7.317, 6.864, 12.709], [9.222, 11.383, 0.234], [11.384, 13.482, 9.352], [5.217, 0.684, 6.465], [5.584, 8.277, 11.334], [12.208, 4.14, 5.396], [14.092, 2.042, 11.088], [12.931, 9.667, 8.615], [7.434, 9.691, 3.793], [7.705, 3.24, 6.395], [0.573, 4.428, 5.156], [3.652, 1.713, 4.668], [7.573, 1.645, 9.844], [9.316, 5.102, 9.423], [5.364, 7.165, 1.5], [1.376, 8.392, 1.232], [3.191, 0.848, 9.62], [3.618, 0.994, 13.731], [11.401, 5.014, 1.228], [1.614, 7.943, 4.867], [1.0, 2.978, 1.256], [9.172, 10.749, 10.371], [0.801, 5.442, 12.687], [1.048, 4.657, 9.006], [8.616, 2.255, 1.746], [11.162, 0.965, 13.863], [4.188, 5.403, 5.851], [8.596, 3.603, 13.08], [11.466, 6.803, 12.536], [1.547, 12.096, 6.859], [11.288, 8.136, 5.395], [9.233, 7.238, 1.843], [6.076, 11.214, 2.22], [1.956, 9.043, 12.057], [2.662, 8.622, 8.147], [2.452, 11.27, 4.484], [3.945, 14.37, 2.871], [6.939, 0.783, 3.058], [9.522, 6.417, 5.974], [12.727, 13.731, 7.209], [1.565, 14.12, 13.454], [2.461, 12.029, 0.209], [5.578, 11.926, 11.08], [9.6, 11.521, 6.472]], "Te": [[7.783, 0.531, 5.651], [0.712, 0.097, 7.273], [12.276, 11.409, 10.62], [9.509, 4.197, 4.508], [3.532, 3.221, 0.658], [2.466, 3.465, 6.895], [12.747, 12.706, 1.971], [0.41, 10.268, 13.999], [5.535, 2.653, 8.239], [0.602, 2.148, 3.682], [5.028, 12.483, 4.395], [13.731, 6.966, 11.105], [10.303, 9.286, 7.831], [3.837, 9.353, 2.154], [5.498, 3.591, 4.231], [8.033, 12.314, 12.439], [2.501, 5.796, 3.627], [5.173, 13.865, 0.559], [9.419, 7.843, 11.261], [6.811, 7.122, 3.815], [14.201, 5.241, 0.712], [3.82, 9.089, 5.789], [10.026, 9.547, 3.254], [11.412, 0.425, 5.324], [9.614, 2.599, 8.26], [7.054, 4.138, 11.046], [0.094, 9.527, 3.516], [13.343, 11.307, 6.402], [4.288, 13.293, 8.032], [1.818, 10.831, 9.273], [11.24, 1.011, 10.944], [0.952, 14.107, 10.871], [2.832, 6.895, 13.513], [5.041, 0.629, 11.589], [8.38, 1.071, 13.824], [11.519, 12.726, 14.014], [8.564, 13.087, 2.441], [7.484, 6.112, 7.629], [11.664, 5.775, 7.528], [6.562, 9.839, 9.485], [11.689, 7.96, 0.294], [11.162, 4.122, 12.677], [3.791, 6.918, 9.828], [2.103, 3.519, 11.309], [11.245, 2.227, 2.012], [13.671, 2.782, 8.504], [7.19, 10.454, 6.247], [12.549, 6.127, 3.553], [7.61, 4.575, 0.749], [1.544, 13.332, 2.455], [7.391, 8.637, 0.267], [14.22, 1.262, 14.277], [8.854, 13.014, 8.662], [0.537, 7.347, 7.162], [4.402, 10.146, 12.894]]}}, "run_times": ["melt and quench on a learned NEP in LAMMPS, and an anneal on PET-MAD-S 1.6, 6 runs (100 atoms): 1,172 to 1,862 s each on 4 vCPUs (AMD EPYC).", "r²SCAN+rVV10 relaxation in VASP, 6 runs (100 atoms): 394 to 1,189 s each on 16 vCPUs (AMD EPYC, Intel Xeon).", "a step, with no result, 4 runs: 51 to 94 s each on 16 vCPUs (AMD EPYC, Intel Xeon).", "r²SCAN+rVV10 elastic constants in VASP, 6 runs (100 atoms): 526 to 1,320 s each on 16 vCPUs (AMD EPYC, Intel Xeon).", "HSE06 levels in VASP, 4 runs (100 atoms): 149 to 230 s each on 16 vCPUs (AMD EPYC, Intel Xeon).", "r²SCAN optical spectrum in VASP, 4 runs (100 atoms): 399 to 765 s each on 16 vCPUs (AMD EPYC, Intel Xeon)."]}